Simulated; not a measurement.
{"step": "CH2CHCH* → CH2CHC* + H*", "face": "Rh(111)", "about": "Part of a network of reactions for the thermal atomic layer deposition of Rh on itself. The slab was cut from the crystal at rev-vdW-DF2's lattice (a = 3.811 Å), and is 6.6 Å thick, with its lowest 50% of atoms held. In rev-vdW-DF2's tests of this slab with Cl, CO and an adatom, a finer k-mesh than the energies' moved an energy of adsorption by up to 0.01 eV (0.6%), a wider cell (where the site was the same) by 0.04 eV (2.1%), and more held layers by 0.06 eV (3.0%), where the percentages are of those energies' mean size. The clean slab has no moment in rev-vdW-DF2, but r²SCAN+rVV10 has a magnetic state that is 3 meV an atom lower, which isn't used.", "method": "Plane-wave PAW DFT in our DFT code. rev-vdW-DF2 made the structures and vibrations, from starts that learned potentials proposed, and r²SCAN+rVV10, optB88-vdW and RPBE are single points on those structures. optB88-vdW is close kin to rev-vdW-DF2, so their agreement shows little, and RPBE has no dispersion, so it binds large fragments too weakly. A star marks what is adsorbed. Each fragment is alone in its cell on a clean face, where a film that grows is crowded and rough. Energies are electronic, with no zero-point energy unless they say so. The slab is Rh64, with its lowest 32 atoms held, in a cell of 1.01 nm² by 22.5 Å, with a dipole correction. Its k-mesh is 2×2 shifted for structures and 3×3 shifted for energies, which are extrapolated from a Gaussian smearing of 0.2 eV. Each energy had a search for lower electronic states. rev-vdW-DF2's also tested for a magnet, and the other methods have spin only where it found one. Wavenumbers are with the slab held still, so by the reduced mass the stretch of a bond to one of its atoms is too low, by up to about half where that atom is much the lighter. Reactants and products are each at their lowest found, and apart, from runs that aren't among those timed here. Atoms count as bonded within 1.22 times the sum of their covalent radii plus 0.1 Å, and hollows of different stacking aren't told apart.", "search": "The learned potential PET-MAD began 18 scans and 40 guesses with the bonds half made, and refined the lowest, which it also tried at 24 other places. Another learned potential climbed from 32 copies of the lowest tops. DFT tried 2 of the lowest paths, and a lower one may exist. Moves between sites and conformers are taken to be faster than the step. One calculator jumped between all these structures, which is the likely cause of any warning on its trajectory's energy.", "known_errors": ["Against 15 barriers of small molecules on Ru, Rh, Ir and NiAl, derived from measurements (three are those of functionals that match molecular beams, one of them RPBE), the mean absolute error was 0.41 eV (46% of the mean size) in rev-vdW-DF2, 0.50 (55%) in r²SCAN+rVV10, 0.35 (39%) in optB88-vdW and 0.16 (18%) in RPBE. On average rev-vdW-DF2 put the 7 from the gas 0.56 eV (77%) too low, the 5 splittings on the surface 0.29 eV (31%) too low and the 3 recombinations 0.28 eV (22%) too high. In rev-vdW-DF2, 29 differences between them of over 0.2 eV (0.87 on average) were 58% off, and 86% had the right sign. So rev-vdW-DF2 missed our pass mark (0.2 eV and 25%, with differences under 50% off and 85% right in sign). RPBE met it. Trends between faces are barely tested. No measured case had a halogen, a precursor or a large ligand, or was on Mo or a silicide.", "A random 162 steps were searched again on PET-MAD alone, about three times as hard and from another seed. In rev-vdW-DF2 its top was over 0.1 eV lower (about 14% of a typical barrier) in 24, and that much higher in 11. Only 10 of the lower ones were converged saddles that lead to the products, and those were at most 0.5 eV lower.", "As a test of the program alone, VASP made r²SCAN+rVV10 single points on the same structures for 1099 steps of smaller fragments without spin. Its barriers differed from our DFT code's by a mean 0.004 eV (0.6% of their mean size), and by at most 0.03."], "outcome": "The top is a saddle that was converged on DFT's forces, with a negative curvature along its mode. DFT relaxations from its two sides gave the structures before and after it. Those could stop at 0.05 eV/Å, so either may be a shelf and no true minimum.", "top_above_the_reactants_eV": {"rev-vdW-DF2": 0.32, "r²SCAN+rVV10": 0.3, "optB88-vdW": 0.4, "RPBE": 0.38, "range": "0.10 eV, 29% of their mean size (0.10 eV without RPBE)"}, "reaction_energy_eV": {"rev-vdW-DF2": -0.22, "r²SCAN+rVV10": -0.28, "optB88-vdW": -0.15, "RPBE": -0.17, "range": "0.13 eV, 63% of their mean size (0.13 eV without RPBE)", "signs": "agree"}, "rates": {"about": "By transition-state theory, at kT/h over the highest in free energy of the top and the two sides, with no tunnelling, diffusion or count of equivalent paths. Where two fragments meet, a constant is per site, and is to be multiplied by both coverages. The adsorbate's atoms vibrate harmonically on a rigid slab, with imaginary modes and those under 50 cm⁻¹ raised to that, which understates the entropy of what is loosely bound.", "°C": [200, 300, 400], "forward": {"rev-vdW-DF2_zero_point_change_to_the_top_eV": -0.14, "rev-vdW-DF2_prefactor_over_the_top_at_300_°C_per_s": "5.4e+12", "log10_rate_constant_per_s": {"rev-vdW-DF2": [10.7, 11.1, 11.4], "r²SCAN+rVV10": [10.9, 11.3, 11.5], "optB88-vdW": [9.9, 10.4, 10.8], "RPBE": [10.1, 10.6, 11.0], "range": [1.0, 0.9, 0.7], "range_without_RPBE": [1.0, 0.9, 0.7]}}, "backward": {"rev-vdW-DF2_zero_point_change_to_the_top_eV": -0.02, "rev-vdW-DF2_prefactor_over_the_top_at_300_°C_per_s": "1.2e+13", "log10_rate_constant_per_s": {"rev-vdW-DF2": [7.4, 8.4, 9.2], "r²SCAN+rVV10": [7.0, 8.1, 8.9], "optB88-vdW": [7.4, 8.4, 9.2], "RPBE": [7.4, 8.4, 9.2], "range": [0.4, 0.3, 0.3], "range_without_RPBE": [0.4, 0.3, 0.3]}}}, "in_rev-vdW-DF2": {"apart": {"CH2CHCH*": "C to 2 Rh; C to 1 Rh (×2)", "CH2CHC*": "C to 3 Rh; C to 1 Rh (×2)", "H*": "H to 3 Rh"}, "along_the_path": {"before": {"eV_against_the_top_on_the_structures_mesh": -0.29, "parting_C1–H2_Å": 1.12, "bonded": "C to 3 Rh; C to 1 Rh (×2)"}, "top": {"eV_against_the_top_on_the_structures_mesh": 0.0, "parting_C1–H2_Å": 1.57, "bonded": "C to 3 Rh; H to 1 Rh; C to 1 Rh (×2)"}, "after": {"eV_against_the_top_on_the_structures_mesh": -0.57, "parting_C1–H2_Å": 3.24, "bonded": "C to 3 Rh; H to 3 Rh; C to 1 Rh (×2)"}}, "at_the_top": {"bonds_to_the_slab_Å": {"C1–Rh(s)": [1.97, 2.0, 2.06], "H2–Rh(s)": [1.63], "C3–Rh(s)": [2.19], "C5–Rh(s)": [2.13]}, "own_bonds_Å": {"C1–C3": 1.43, "C3–H4": 1.1, "C3–C5": 1.48, "C5–H6": 1.1, "C5–H7": 1.1}, "bader_charge_e": -0.32, "bader_charges_e": {"C1": -0.32, "H2": 0.01, "C3": -0.05, "H4": 0.06, "C5": -0.1, "H6": 0.03, "H7": 0.04}, "work_function_eV": {"clean": 5.43, "with_it": 4.95}, "d_band_centre_of_the_bonded_atoms_when_clean_eV": -1.77, "largest_move_of_a_slab_atom_Å": 0.18, "wavenumbers_cm-1": "770i 142 246 321 382 398 460 528 564 630 776 955 968 1071 1157 1309 1380 1841 2940 3013 3030", "structure_Å": "C1 0.00 0.00 1.29; H2 1.24 -0.81 1.80; C3 -1.16 -0.19 2.10; H4 -1.23 -1.04 2.79; C5 -2.15 0.90 2.17; H6 -3.06 0.63 2.72; H7 -1.74 1.87 2.52; Rh(s) 1.40 -0.91 0.18; Rh(s) 0.06 1.52 0.03; Rh(s) -1.36 -0.92 0.04; Rh(s) -2.67 1.43 0.17"}}, "run_times": ["a search for a fragment's poses with the learned potential PET-MAD (71 atoms): 158 s on 16 vCPUs (AMD EPYC).", "a search for a step's saddles with the learned potential PET-MAD (71 atoms): 311 s on 16 vCPUs (AMD EPYC).", "rev-vdW-DF2 search for a saddle and its ends in our DFT code, with the learned potential PET-MAD choosing the steps (71 atoms): 474 s on 16 vCPUs (AMD EPYC).", "rev-vdW-DF2 relaxation of a slab in our DFT code (64 atoms): 27 s on 16 vCPUs (AMD EPYC).", "rev-vdW-DF2 single point on a slab in our DFT code, with a search for lower electronic states, 3 runs (64 to 71 atoms): 21 to 286 s each on 16 vCPUs (AMD EPYC).", "r²SCAN+rVV10 single point on a slab in our DFT code, with a search for lower electronic states, 2 runs (64 to 71 atoms): 103 to 127 s each on 16 vCPUs (AMD EPYC).", "optB88-vdW single point on a slab in our DFT code, with a search for lower electronic states, 2 runs (64 to 71 atoms): 43 to 48 s each on 16 vCPUs (AMD EPYC).", "RPBE single point on a slab in our DFT code, with a search for lower electronic states, 2 runs (64 to 71 atoms): 26 to 44 s each on 16 vCPUs (AMD EPYC).", "searches for saddles and their ends with a learned potential, and not DFT (71 atoms): 20 s on one shared H100.", "rev-vdW-DF2 force constants of an adsorbate by finite differences in our DFT code, 2 runs (71 atoms): 253 to 257 s each on 16 vCPUs (AMD EPYC)."]}